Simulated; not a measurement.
{"formula": "Li2NiMn2O6", "space_group": "Cmce", "property": "phonon spectrum", "method": {"name": "harmonic phonons by finite displacements in r²SCAN+U", "program": "Our DFT code for the forces and phonopy 4.13 for the interpolation, with our own scripts for the force constants and sums", "known_error": "In our tests of r²SCAN, 11 of 136 crystals with a measured structure had an imaginary mode, and in 7 crystals whose lowest mode was at 20i to 73i cm⁻¹, VASP's lay within 9 cm⁻¹ of it."}, "notes": ["The force constants are from frozen waves at 6 distinct wavevectors, on a superlattice that is at least 9 Å across.", "The LO–TO splitting is from Born charges and ε∞ found by perturbation theory in our DFT code with PBEsol+U, on the crystal as relaxed in PBEsol+U, with a U of 3.9 eV on Mn and 6.2 eV on Ni, so the longitudinal modes and the highest frequency are less sure than the rest.", "The optical frequencies at Γ are without the shift of the longitudinal modes.", "The zone's boundary is listed only where a wave doubles the cell.", "The dispersion's lines are in the reciprocal axes of the conventional cell, and run from Γ up to the wave that doubles the primitive cell. A point with * is interpolated, which is least sure for the lowest branches, and can make a real mode imaginary. At ζ = 0 the longitudinal modes have their shift for that direction. On a superlattice under 10 Å across, a low mode with * can be off by half or more, as one was in our test of HfVGe.", "A negative frequency is an imaginary one.", "Wavevectors q are in the reciprocal axes of the conventional cell.", "The remaining notes are on the crystal's structure and ground state.", "In our tests on oxides, the gap in r²SCAN with a U missed measured ones by 0.5 eV on average, and was about as often too wide as too narrow.", "r²SCAN+U can choose the wrong magnetic order, or give one to a crystal that really has none."], "caution": "Some of these results are doubtful; see the notes after them.", "structure": {"cell": {"a": 8.635, "b": 4.976, "c": 10.087}, "sites": [["Li", "8e", 0.25, 0.0802, 0.25], ["Ni", "4a", 0, 0, 0], ["Mn", "8d", 0.3372, 0, 0], ["O", "8f", 0, 0.1483, 0.5992], ["O", "16g", 0.1812, 0.1778, 0.8951]], "relaxed_in": "r²SCAN+U (U = 2.4 eV on Ni and 1.7 eV on Mn)", "starting_structure": "a measured one from the Crystallography Open Database"}, "values": {"has_imaginary_modes": true, "most_imaginary_frequency_cm-1": -147, "most_imaginary_at": "q = (1, 0, 0)", "highest_frequency_cm-1": 690, "optical_frequencies_at_gamma_cm-1": [-144, -120, 46, 64, 80, 120, 128, 188, 193, 253, 253, 269, 275, 277, 279, 293, 302, 352, 359, 366, 370, 380, 396, 398, 402, 411, 413, 424, 428, 435, 442, 453, 460, 469, 474, 481, 482, 484, 486, 486, 491, 493, 499, 503, 508, 508, 511, 513, 518, 522, 523, 535, 550, 559, 573, 580, 601, 615, 618, 620, 635, 678, 679], "highest_longitudinal_frequency_at_gamma_cm-1": 684, "frequencies_at_zone_boundary_cm-1": {"q = (1, 0, 0)": [-147, -146, 84, 117, 142, 143, 157, 188, 191, 192, 195, 195, 220, 222, 223, 234, 254, 274, 275, 286, 299, 301, 362, 366, 369, 375, 387, 388, 394, 395, 413, 432, 442, 450, 456, 459, 461, 474, 481, 484, 490, 492, 496, 498, 502, 504, 506, 511, 516, 516, 522, 550, 551, 558, 564, 571, 591, 591, 594, 617, 620, 622, 630, 650, 663, 672], "q = (1, 0, 1/2)": [-146, -146, 105, 105, 151, 151, 174, 174, 177, 177, 195, 195, 224, 224, 227, 227, 264, 264, 283, 283, 300, 300, 362, 362, 380, 380, 382, 382, 392, 392, 431, 431, 440, 440, 454, 454, 479, 479, 479, 479, 484, 484, 494, 494, 508, 508, 514, 514, 514, 514, 531, 531, 551, 551, 566, 566, 596, 596, 606, 606, 618, 618, 655, 655, 656, 656], "q = (0, 0, 1/2)": [-131, -131, 27, 27, 60, 60, 93, 93, 98, 98, 188, 188, 253, 253, 271, 271, 279, 279, 298, 298, 359, 359, 362, 362, 393, 393, 397, 397, 412, 412, 435, 435, 436, 436, 456, 456, 472, 472, 481, 481, 486, 486, 486, 486, 501, 501, 508, 508, 515, 515, 519, 519, 529, 529, 562, 562, 565, 565, 600, 600, 617, 617, 653, 653, 690, 690], "q = (1/2, 1/2, 1/2)": [-71, -71, 25, 25, 143, 143, 164, 164, 183, 183, 202, 202, 220, 220, 229, 229, 290, 290, 295, 295, 345, 345, 369, 369, 375, 375, 392, 392, 403, 403, 411, 411, 445, 445, 452, 452, 456, 456, 473, 473, 478, 478, 484, 484, 505, 505, 511, 511, 523, 523, 530, 530, 542, 542, 575, 575, 581, 581, 611, 611, 614, 614, 632, 632, 667, 667], "q = (1/2, 1/2, 0)": [-54, -54, -45, -45, 140, 140, 167, 167, 180, 180, 202, 202, 223, 223, 232, 232, 289, 289, 295, 295, 343, 343, 371, 371, 374, 374, 394, 394, 395, 395, 421, 421, 449, 449, 450, 450, 456, 456, 464, 464, 479, 479, 488, 488, 499, 499, 514, 514, 522, 522, 530, 530, 550, 550, 567, 567, 583, 583, 611, 611, 615, 615, 628, 628, 671, 671]}, "dispersion_cm-1": {"(ζ, 0, 0)": {"ζ = 0": [-144, -120, 0, 0, 0, 46, 64, 80, 128, 138, 188, 193, 253, 253, 269, 275, 277, 286, 293, 302, 352, 359, 366, 370, 380, 396, 398, 402, 411, 413, 424, 433, 435, 442, 460, 469, 473, 474, 481, 482, 486, 486, 491, 493, 499, 503, 508, 508, 511, 513, 518, 519, 522, 535, 550, 559, 573, 580, 601, 612, 618, 621, 635, 663, 678, 679], "ζ = 1/2*": [-146, -136, 50, 87, 94, 122, 128, 142, 168, 177, 179, 196, 235, 249, 250, 254, 256, 264, 265, 284, 344, 356, 358, 361, 374, 380, 383, 383, 400, 405, 431, 437, 439, 444, 464, 470, 471, 473, 480, 486, 487, 489, 491, 495, 499, 501, 508, 511, 515, 521, 524, 533, 535, 541, 554, 565, 585, 586, 612, 615, 621, 621, 634, 648, 669, 670], "ζ = 1": [-147, -146, 84, 117, 142, 143, 157, 188, 191, 192, 195, 195, 220, 222, 223, 234, 254, 274, 275, 286, 299, 301, 362, 366, 369, 375, 387, 388, 394, 395, 413, 432, 442, 450, 456, 459, 461, 474, 481, 484, 490, 492, 496, 498, 502, 504, 506, 511, 516, 516, 522, 550, 551, 558, 564, 571, 591, 591, 594, 617, 620, 622, 630, 650, 663, 672]}, "(0, ζ, 0)": {"ζ = 0": [-144, -120, 0, 0, 0, 46, 64, 80, 120, 129, 188, 194, 253, 253, 269, 275, 277, 279, 293, 307, 352, 359, 366, 370, 380, 396, 398, 402, 411, 413, 424, 428, 435, 453, 460, 469, 474, 475, 481, 482, 484, 486, 486, 491, 499, 503, 508, 508, 509, 513, 518, 522, 523, 535, 550, 559, 573, 580, 601, 615, 618, 621, 635, 667, 678, 684], "ζ = 1/2*": [-88, -62, -46, 41, 134, 143, 150, 159, 186, 192, 204, 220, 221, 224, 231, 234, 258, 261, 316, 328, 333, 339, 368, 374, 381, 382, 389, 393, 405, 408, 424, 426, 428, 439, 439, 449, 452, 456, 467, 468, 484, 484, 488, 491, 495, 502, 505, 512, 512, 523, 529, 543, 546, 551, 557, 569, 581, 593, 597, 607, 609, 622, 638, 645, 655, 679], "ζ = 1": [-147, -146, 84, 117, 142, 143, 157, 188, 191, 192, 195, 195, 220, 222, 223, 234, 254, 274, 275, 286, 299, 301, 362, 366, 369, 375, 387, 388, 394, 395, 413, 432, 442, 450, 456, 459, 461, 474, 481, 484, 490, 492, 496, 498, 502, 504, 506, 511, 516, 516, 522, 550, 551, 558, 564, 571, 591, 591, 594, 617, 620, 622, 630, 650, 663, 672]}, "(0, 0, ζ)": {"ζ = 0": [-140, -120, 0, 0, 0, 46, 64, 83, 120, 128, 189, 193, 253, 253, 269, 275, 277, 279, 293, 302, 352, 359, 366, 370, 382, 396, 398, 402, 411, 413, 428, 432, 435, 442, 453, 460, 469, 474, 481, 482, 484, 486, 486, 491, 493, 503, 508, 508, 511, 513, 517, 522, 523, 535, 550, 559, 573, 580, 601, 615, 616, 618, 621, 678, 679, 679], "ζ = 1/4*": [-138, -124, 14, 33, 38, 50, 77, 77, 114, 120, 188, 191, 253, 253, 269, 273, 278, 280, 294, 301, 354, 360, 365, 366, 386, 396, 397, 399, 411, 413, 432, 433, 436, 439, 453, 459, 469, 478, 478, 481, 484, 485, 487, 490, 497, 502, 507, 508, 512, 515, 517, 522, 524, 533, 553, 561, 570, 574, 601, 604, 616, 618, 638, 666, 684, 688], "ζ = 1/2": [-131, -131, 27, 27, 60, 60, 93, 93, 98, 98, 188, 188, 253, 253, 271, 271, 279, 279, 298, 298, 359, 359, 362, 362, 393, 393, 397, 397, 412, 412, 435, 435, 436, 436, 456, 456, 472, 472, 481, 481, 486, 486, 486, 486, 501, 501, 508, 508, 515, 515, 519, 519, 529, 529, 562, 562, 565, 565, 600, 600, 617, 617, 653, 653, 690, 690]}}, "density_of_states": {"bin_width_cm-1": 40, "percent_of_modes": [0, 2, 3, 3, 5, 5, 5, 3, 5, 8, 6, 11, 15, 7, 6, 7, 4, 0], "percent_imaginary": 3.3}, "mean_frequency_cm-1": null, "zero_point_energy_meV_per_atom": null, "vibrational_entropy_J_per_K_mol_atoms": null, "isochoric_heat_capacity_J_per_K_mol_atoms": null}, "ground_state": {"method": "r²SCAN+U", "program": "our DFT code", "energy_above_hull_meV_per_atom": 85, "magnetic_order": "antiferromagnetic", "kind_of_order_is_decided_in_this_method": false}, "notes_on_the_results": {"notes": ["There are imaginary modes at 6 of the 6 wavevectors that were calculated. The lowest calculated mode is 147i cm⁻¹ at the zone-boundary point q = (1, 0, 0). It has 97% of its kinetic energy on Li, and moves the atoms mostly along a. Li moves furthest. So the crystal would distort at 0 K, unless zero-point motion prevents it. Heat can make such a structure stable, which harmonic phonons can't show.", "The sums over the modes don't count as values, since they need every mode to be real. With every imaginary mode, which is 3.3% of all, taken as a real one of the same size, the sums over the zone give a mean frequency of 402 cm⁻¹, a zero-point energy of 74.7 meV per atom, and at 298 K an entropy of 15.7 and a heat capacity of 18.0 J/(K·mol of atoms).", "The forces are those of its calculated antiferromagnetic order at 0 K.", "The remaining notes are on the crystal's structure and ground state.", "The magnetic order is undecided, since the lowest states are too close to rank with confidence.", "The gap depends on the order: in r²SCAN+U and on the same k-points, another state, with a net moment of 4.0 μB per formula unit, has a gap that is 0.07 eV narrower."]}, "run_times": {"this_property": ["Our DFT code, r²SCAN+U single point, 88 runs (spin-polarised): from 20 s (22 atoms, 128 k-points) to 90 s (44 atoms, 64 k-points) on 16 vCPUs (AMD EPYC), summing to 94 min.", "Our DFT code, PBEsol+U single point (22 atoms, 48 k-points, spin-polarised): 18 s on 4 vCPUs (AMD EPYC).", "Our DFT code, PBEsol+U single point (22 atoms, 192 k-points, spin-polarised): 14 s on 16 vCPUs (AMD EPYC).", "Our DFT code, PBEsol+U relaxation (22 atoms, 48 k-points, spin-polarised, 5 steps): 12 s on 16 vCPUs (AMD EPYC).", "Our DFT code, PBEsol+U single point with band energies, 2 runs (22 atoms, 192 k-points, spin-polarised): 18 s (bands at 46 k-points) and 23 s (bands at 76 k-points) on 16 vCPUs (AMD EPYC).", "Our DFT code, PBEsol+U DFPT permittivity and Born charges with their ground state (22 atoms, 80 k-points, further k-points of its own for the field's response, spin-polarised): 60 s on 16 vCPUs (AMD EPYC).", "phonopy, phonon spectrum and thermal properties from given force constants (22 atoms): 8 s on 4 vCPUs (AMD EPYC).", "phonopy, phonon density of states from given force constants (22 atoms): 4 s on 4 vCPUs (AMD EPYC).", "phonopy, phonon dispersion from given force constants (22 atoms): 2 s on 4 vCPUs (AMD EPYC).", "Together these used 26 vCPU-hours."]}}